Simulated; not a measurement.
{"formula": "GeAsSe", "space_group": "Pnna", "property": "Seebeck coefficient against doping and temperature", "of": {"carriers": "holes"}, "method": {"name": "Boltzmann equation at a constant relaxation time, on r²SCAN's bands with spin–orbit coupling and without rVV10", "program": "The DFT code and BoltzTraP2 26.3.1", "known_error": "In our only tests with gaps over 1 eV in r²SCAN, on three oxides and TiCoSb, whose gaps reach 2.2 eV, it fell short of all 14 measured coefficients, typically by a third. Our checks add no k-points between the lines that a note describes, so a value can occasionally be off by several times what they show, above all where many bands cross near an edge, as in a supercell."}, "notes": ["Each mass is that of one parabolic band with as many holes and the same conductivity or Seebeck coefficient.", "The values without an axis are for grains of all orientations side by side.", "While one sign of carrier conducts, the coefficient depends on how the relaxation time changes with energy, and not on its length. The second set of values has scattering in proportion to the density of states, which in doped crystals missed measurements by more, nearly always falling short, and sometimes had the wrong sign.", "The highest power factor is sought among the dopings of 10¹⁷ to 10²¹ per cm³ that give the coefficient the carriers' own sign, and leave the Fermi level within 0.5 eV of the gap.", "Doping only moves the Fermi level in the static crystal's bands, which is crude at 10²¹ per cm³. Phonon drag and polarons are left out, and whether the crystal can be so doped or so heated isn't calculated.", "The remaining notes are on the crystal's structure and ground state.", "The gap in r²SCAN+rVV10 is typically 20 to 30% too narrow, by our tests."], "structure": {"cell": {"a": 5.085, "b": 10.188, "c": 11.907}, "sites": [["Ge", "4c", 0.25, 0, 0.2343], ["Ge", "4d", 0.7052, 0.25, 0.25], ["As", "8e", 0.0785, 0.5855, 0.8688], ["Se", "8e", 0.0716, 0.6566, 0.39]], "relaxed_in": "r²SCAN+rVV10", "starting_structure": "a measured one from the Crystallography Open Database"}, "values": {"net_doping_per_cm3": [1e+18, 1e+19, 1e+20, 1e+21], "seebeck_coefficient_microvolt_per_K": {"300 K": [686, 488, 292, 110], "600 K": [751, 552, 354, 158], "900 K": [779, 581, 382, 183]}, "seebeck_coefficient_with_scattering_by_density_of_states_microvolt_per_K": {"300 K": [625, 427, 237, 88], "600 K": [723, 525, 328, 143], "900 K": [764, 567, 370, 176]}, "seebeck_coefficient_by_axis_microvolt_per_K": {"a": {"300 K": [659, 461, 267, 97], "600 K": [747, 549, 352, 165], "900 K": [790, 592, 394, 200]}, "b": {"300 K": [697, 498, 301, 104], "600 K": [748, 549, 350, 151], "900 K": [776, 578, 380, 180]}, "c": {"300 K": [693, 495, 299, 119], "600 K": [755, 556, 358, 159], "900 K": [776, 578, 379, 176]}}, "conductivity_over_relaxation_time_1e18_per_ohm_m_s": {"300 K": [0.015, 0.15, 1.4, 12], "600 K": [0.011, 0.11, 1.0, 9.3], "900 K": [0.0085, 0.085, 0.84, 7.6]}, "conductivity_over_relaxation_time_by_axis_1e18_per_ohm_m_s": {"a": {"300 K": [0.01, 0.1, 0.98, 6.6], "600 K": [0.0067, 0.067, 0.65, 5.6], "900 K": [0.0054, 0.054, 0.54, 4.9]}, "b": {"300 K": [0.014, 0.14, 1.4, 12], "600 K": [0.01, 0.1, 1.0, 9.0], "900 K": [0.0082, 0.082, 0.81, 7.3]}, "c": {"300 K": [0.019, 0.19, 1.9, 16], "600 K": [0.015, 0.15, 1.5, 13], "900 K": [0.012, 0.12, 1.2, 11]}}, "undoped_seebeck_coefficient_microvolt_per_K": {"900 K": -651}, "undoped_seebeck_coefficient_with_scattering_by_density_of_states_microvolt_per_K": {"900 K": -922}, "undoped_seebeck_coefficient_by_axis_microvolt_per_K": {"a": {"900 K": -840}, "b": {"900 K": -642}, "c": {"900 K": -476}}, "undoped_conductivity_over_relaxation_time_1e18_per_ohm_m_s": {"900 K": 0.00026}, "undoped_conductivity_over_relaxation_time_by_axis_1e18_per_ohm_m_s": {"a": {"900 K": 0.00026}, "b": {"900 K": 0.00024}, "c": {"900 K": 0.00027}}, "undoped_carriers_of_each_sign_per_cm3": {"900 K": 6200000000000000.0}, "fermi_level_below_the_valence_band_top_eV": {"300 K": [-0.14, -0.09, -0.02, 0.06], "600 K": [-0.35, -0.23, -0.11, 0.03], "900 K": [-0.57, -0.39, -0.21, -0.01]}, "conductivity_mass_in_electron_masses": {"300 K": [1.9, 1.9, 2.0, 2.4], "600 K": [2.7, 2.7, 2.7, 3.0], "900 K": [3.3, 3.3, 3.4, 3.7]}, "seebeck_mass_in_electron_masses": {"300 K": [4.5, 4.5, 4.4, 4.0], "600 K": [3.7, 3.7, 3.6, 3.3], "900 K": [3.0, 3.0, 3.0, 2.8]}, "highest_power_factor_over_relaxation_time_1e10_W_per_m_K2_s": {"300 K": 17, "600 K": 24, "900 K": 26}, "doping_at_that_power_factor_per_cm3": {"300 K": 4e+20, "600 K": 7e+20, "900 K": 9e+20}, "seebeck_coefficient_at_that_power_factor_microvolt_per_K": {"300 K": 174, "600 K": 187, "900 K": 193}, "gap_of_these_bands_eV": 1.8}, "ground_state": {"method": "r²SCAN+rVV10", "program": "dft", "energy_above_hull_meV_per_atom": 0, "magnetic_order": "none"}, "notes_on_the_results": {"notes": ["The bands have a gap of 1.80 eV, against a gap of 1.82 eV without spin–orbit coupling.", "Within 0.3 eV of their top, the valence bands have maxima at a point near k = (0.31, 0, 0) (2 valleys), at a point near k = (0.4, 0, 0.5) (2 valleys), at the zone-boundary point k = (0.5, 0, 0.5) (one valley, 0.02 eV lower), at the zone-boundary point k = (0, 0, 0.5) (one valley, 0.04 eV lower) and further off at other points. Here k is in the reciprocal axes of the conventional cell. Valleys with a barrier of under 15 meV between them count as one. Where two bands cross, the interpolation can make the crossing look like a valley.", "The sums count the calculated bands' states within 1.2 eV of the band edges, with BoltzTraP2's limit on the Fermi function's argument (fd._FD_XMAX) set to 60. For the second set, our script finds the mean squared velocity at each energy in bins of 0.005 meV, on up to eight randomly shifted k-meshes.", "BoltzTraP2 interpolated the bands from 457 k-points that symmetry leaves distinct, and misses further points near the edges by about 1 meV. The crystal's lattice planes lie up to 11.9 Å apart, so each k-point near a band edge was put on a line of 12 across the zone, at right angles to those planes. As a check, the sums were repeated with lines of half as many, and with a Fourier series that is smoother from one line to the next, each time with other random shifts. That changes the given tables of Seebeck coefficients and conductivities by 2% or less, with a coefficient's size taken as at least 86 μV/K and at most 500.", "The undoped values hang on the gap, and the coefficient above all on the assumption that electrons and holes have the same relaxation time. At 900 K they hold only for a perfect crystal, since a real one's defects can outnumber so few carriers. At 300 and 600 K so few carriers cross the gap that they aren't given."]}, "run_times": {"this_property": ["r²SCAN single point (24 atoms, 16 k-points): 13 s on 4 vCPUs (AMD EPYC).", "r²SCAN single point (24 atoms, 72 k-points): 9 s on 16 vCPUs (AMD EPYC).", "r²SCAN single point with band energies, 3 runs (24 atoms, 16 k-points): from 11 s (bands at 36 k-points) to 13 s (bands at 52 k-points) on 16 vCPUs (AMD EPYC), summing to 36 s.", "r²SCAN+SOC single point with band energies, 8 runs (24 atoms, 16 k-points): from 44 s (bands at 12 k-points) to 5.1 min (bands at 89 k-points) on 16 vCPUs, summing to 19 min.", "BoltzTraP2, band interpolation and Boltzmann transport, 3 runs (24 atoms, 24 bands): from 18 s (457 irreducible k-points) to 22 s (377 irreducible k-points) on 4 vCPUs (AMD EPYC), summing to 61 s.", "BoltzTraP2, band interpolation and search for valleys (24 atoms, 24 bands, 194 irreducible k-points): 7 s on 4 vCPUs (Intel Xeon).", "Together these used 5.5 vCPU-hours."]}}